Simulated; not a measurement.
{"step": "Cu(hfac)(vtms)* → Cu(hfac)* + vtms*", "covered_by": "CH3CH(CH2)CH3*, 3 in the cell, or 1.6 a nm²", "abbreviations": {"CH3CH(CH2)CH3": "isobutyl, C4H9", "vtms": "vinyltrimethylsilane, SiC5H12", "hfac": "hexafluoroacetylacetonate, C5HO2F6"}, "face": "θ-CuAl₂(001)", "about": "Part of a network of reactions for the thermal atomic layer deposition of CuAl2 on itself. The slab was cut from the crystal at rev-vdW-DF2's lattice (a = 6.044, c = 4.870 Å), and is 7.1 Å thick, with its lowest 55% of atoms held and Al outermost. In rev-vdW-DF2 it had the lowest surface energy of 29 endings of 9 low-index faces that aren't polar, each in its smallest cell, at chemical potentials midway between those of the film's equilibria with its two neighbouring solids. In rev-vdW-DF2's tests of this slab with Cl, CO and an adatom, a finer k-mesh than the energies' moved an energy of adsorption by up to 0.07 eV (5.8%), a wider cell (where the site was the same) by 0.02 eV (1.8%), and more held layers by 0.10 eV (8.0%), where the percentages are of those energies' mean size. The film is taken to be this form of the crystal, though it may grow in another, or be amorphous.", "method": "Plane-wave PAW DFT in our DFT code. rev-vdW-DF2 made the structures and vibrations, from starts that learned potentials proposed, and r²SCAN+rVV10, optB88-vdW and RPBE are single points on those structures. optB88-vdW is close kin to rev-vdW-DF2, so their agreement shows little. RPBE has no dispersion, so it binds large fragments too weakly, to the slab and to each other. A star marks what is adsorbed. Energies are electronic, with no zero-point energy unless they say so. PET-MAD ran with D3 dispersion. The slab is Al80Cu30, with its lowest 60 atoms held, in a cell of 1.83 nm² by 27.5 Å, with a dipole correction. Its k-mesh is 2×2 shifted for structures and 3×3 for energies, which are extrapolated from a Gaussian smearing of 0.2 eV. Each energy had a search for lower electronic states. rev-vdW-DF2's also tested for a magnet, and the other methods have spin only where it found one. In a bond or a structure the slab's atoms are marked (s) and the layer's (l), and z is from the slab's highest atom under the layer alone. Atoms count as bonded within 1.22 times the sum of their covalent radii plus 0.1 Å, and hollows of different stacking aren't told apart. Wavenumbers are with the slab held still, so by the reduced mass the stretch of a bond to one of its atoms is too low, by up to about half where that atom is much the lighter. The layer is held still too, so the stretch of a heavy atom's bond to one of its light atoms can be several times too low. The layer's copies are spectators, and whatever the equation names is added to them. Every structure has that same count, which stay whole on the slab but are arranged anew, and its energy is taken against the layer alone, as its own search arranged it, which needn't be the lowest way. What is added can squeeze the spectators into the rest of a small cell, which can cost more than on a wide face at this coverage. Only a metal atom that is added, bare or in a complex, may bond to spectators, and not if one of its ligands is their like. Any other bond to one counts as another species, and so as another step. Whether such a layer would form, or last at a process's temperature, isn't tested here. Each reactant and product is at its lowest found, in a cell of its own with the whole layer. But Cu(hfac)(vtms)* was sought by landing the free molecule, so a lower form may lie behind a barrier. A path may pass through such a form, and the values still count from the given one.", "the_layer_alone_in_rev-vdW-DF2": {"copies_by_their_bonds": {"C to 1 Al": 3}}, "search": "The learned potential PET-MAD began 32 scans, tried tops in 64 further arrangements of the spectators, and refined the lowest. DFT tried 1 of its lowest paths, and a lower one may exist. Moves between sites, of the spectators too, are taken to be faster than the step.", "known_errors": ["Against 15 barriers of small molecules on Ru, Rh, Ir and NiAl, derived from measurements (three are those of functionals that match molecular beams, one of them RPBE), the mean absolute error was 0.41 eV (46% of the mean size) in rev-vdW-DF2, 0.50 (55%) in r²SCAN+rVV10, 0.35 (39%) in optB88-vdW and 0.16 (18%) in RPBE. On average rev-vdW-DF2 put the 7 from the gas 0.56 eV (77%) too low, the 5 splittings on the surface 0.29 eV (31%) too low and the 3 recombinations 0.28 eV (22%) too high. In rev-vdW-DF2, 29 differences between them of over 0.2 eV (0.87 on average) were 58% off, and 86% had the right sign. So rev-vdW-DF2 missed our pass mark (0.2 eV and 25%, with differences under 50% off and 85% right in sign). RPBE met it. Trends between faces are barely tested. No measured case had a halogen, a precursor or a large ligand, or was on Mo or a silicide.", "In all 26 whole reactions that were checked against tabulated enthalpies (of metal halides, carbonyls and RuO₄), all four methods put the way from the gaseous precursor to the film too far uphill, by a mean 1.6 to 1.9 eV a molecule (47% to 57% of the mean size). Their spread doesn't show this error, and how it's shared among the steps is unknown.", "That check is of clean faces. Among spectators only two values were checked, water's binding among O on Ru and CO's barrier to burning among O on Rh (with 0.44 of a layer, against the measured 0.5), and the mean absolute error was 0.18 eV (20% of the mean size) in rev-vdW-DF2, 0.33 (37%) in r²SCAN+rVV10, 0.18 (21%) in optB88-vdW and 0.27 (30%) in RPBE. These are too few for a pass.", "A lower arrangement may exist. A fragment that is no step's reactant has seldom had such a start.", "Of 161 random states and tops on covered faces, a search twice as long from another seed found one lower by over 0.1 eV for 29 (18%), by 1.12 eV at most, and only a higher one for 25. It found one for 1 of the 2 that had none.", "In 14 random cases with no spin in the narrower cells, VASP's r²SCAN+rVV10 gave the saddles' heights over their two ends within 0.008 eV of this program's on average (1.0% of their mean size), and 0.04 eV at worst."], "outcome": "The top is a saddle that was converged on DFT's forces, with a negative curvature along its mode. DFT relaxations from its two sides gave the structures before and after it. Those could stop at 0.05 eV/Å, so either may be a shelf and no true minimum.", "top_above_the_reactants_eV": {"covered": {"rev-vdW-DF2": 1.0, "r²SCAN+rVV10": 0.97, "optB88-vdW": 0.95, "RPBE": 0.96, "range": "0.05 eV, 5% of their mean size (0.05 eV without RPBE)"}}, "top_above_the_free_molecule_eV": {"covered": {"rev-vdW-DF2": -2.61, "r²SCAN+rVV10": -2.78, "optB88-vdW": -3.14, "RPBE": -0.07, "range": "3.07 eV, 143% of their mean size (0.53 eV without RPBE)", "signs": "agree"}}, "entrance": "PET-MAD pressed the molecule through the layer onto the slab and lifted it off in several ways, and DFT relaxed only the highest point of the lowest one or two, with the height of its centre held and springs that keep its bonds from stretching far, which can raise it. A point whose layer then moved by over 0.8 Å is passed over, so the easiest way in may be lower. It lay 6.5 Å from the slab, and at -0.12 eV against the free molecule in rev-vdW-DF2. So no clear barrier over the gas was seen, but the potential may hide one further in. The layer moved by up to 0.7 Å in that relaxation, so a point further in may lie higher.", "rates": {"about": "By transition-state theory, at kT/h over the highest in free energy of the top and the two sides, with no tunnelling, diffusion or count of equivalent paths. Where two fragments meet, a constant is per site, and is to be multiplied by both coverages. The adsorbate's atoms vibrate harmonically on a rigid slab, with imaginary modes and those under 50 cm⁻¹ raised to that, which understates the entropy of what is loosely bound. They leave out the layer's own vibrations and the entropy of its arrangements. The products apart have no energy here, so no rise to them is counted.", "°C": [200, 300, 400], "forward": {"rev-vdW-DF2_zero_point_change_to_the_top_eV": -0.04, "rev-vdW-DF2_prefactor_over_the_top_at_300_°C_per_s": "1.6e+13", "log10_rate_constant_per_s": {"rev-vdW-DF2": [2.9, 4.8, 6.1], "r²SCAN+rVV10": [3.2, 5.0, 6.3], "optB88-vdW": [3.4, 5.2, 6.4], "RPBE": [3.4, 5.1, 6.4], "range": [0.5, 0.4, 0.3], "range_without_RPBE": [0.5, 0.4, 0.3]}}, "from_the_gas": {"about": "Of an ideal gas that is trapped at every collision, and then either leaves or takes this step, on 15 sites a nm². It assumes a free way to where the path begins, which may be a ready hole in the layer, so the real chance may be orders of magnitude lower.", "collisions_per_site_and_s_at_10_Pa": [4200.0, 3800.0, 3500.0], "log10_chance_per_collision_if_the_way_in_is_free": {"rev-vdW-DF2": [0.0, 0.0, 0.0], "r²SCAN+rVV10": [0.0, 0.0, 0.0], "optB88-vdW": [0.0, 0.0, 0.0], "RPBE": [-5.8, -5.8, -5.8], "range": [5.8, 5.8, 5.8], "range_without_RPBE": [0.0, 0.0, 0.0]}}}, "in_rev-vdW-DF2": {"apart": {"Cu(hfac)(vtms)*": "Cu to 2 Al; O to 1 Al (×2); C to 1 Al"}, "along_the_path": {"before": {"eV_against_the_top_on_the_structures_mesh": -0.66, "parting_Cu1–C2_Å": 2.1, "bonded": "Cu to 3 Al; O to 1 Al (×2); C to 1 Al; F to 1 Al"}, "top": {"eV_against_the_top_on_the_structures_mesh": 0.0, "parting_Cu1–C2_Å": 4.02, "bonded": "Cu to 3 Al and 1 Cu; O to 1 Al (×2); C to 1 Al; F to 1 Al"}, "after": {"eV_against_the_top_on_the_structures_mesh": -0.1, "parting_Cu1–C2_Å": 6.09, "bonded": "Cu to 4 Al and 2 Cu; O to 1 Al (×2); C to 1 Al; F to 1 Al"}}, "at_the_top": {"bonds_to_the_slab_Å": {"Cu1–Al(s)": [2.32, 2.35, 2.45], "Cu1–Cu(s)": [2.69], "O20–Al(s)": [1.83], "C21–Al(s)": [2.12], "O25–Al(s)": [1.8], "F33–Al(s)": [2.12]}, "own_bonds_Å": {"C2–C5": 1.34, "C5–Si7": 1.87, "Si7–C8": 1.88, "Si7–C12": 1.88, "Si7–C16": 1.88, "Cu1–O20": 2.09, "O20–C21": 1.47, "C21–C22": 1.5, "C22–C24": 1.35, "C24–O25": 1.33, "C24–C26": 1.53, "C26–F27": 1.36, "C26–F28": 1.36, "C26–F29": 1.35, "C21–C30": 1.52, "C30–F31": 1.35, "C30–F32": 1.34, "C30–F33": 1.45}, "bader_charge_e": -3.25, "bader_charges_e": {"Cu1": -0.68, "C2": -0.07, "C5": -0.7, "Si7": 2.8, "C8": -0.7, "C12": -0.7, "C16": -0.71, "O20": -1.23, "C21": -0.06, "C22": -0.03, "C24": 0.64, "O25": -1.37, "C26": 1.71, "F27": -0.64, "F28": -0.63, "F29": -0.64, "C30": 1.59, "F31": -0.62, "F32": -0.64, "F33": -0.69}, "work_function_eV": {"the_layer_alone": 4.1, "with_it": 4.4}, "wavenumbers_cm-1": "16 26 38 41 52 56 63 67 73 77 78 82 98 113 120 129 140 147 148 162 175 181 193 202 209 214 218 233 243 264 285 292 326 355 375 390 466 471 488 506 511 512 575 577 624 651 653 665 678 683 686 692 748 752 762 813 823 827 841 851 885 915 932 999 1007 1025 1048 1105 1113 1147 1174 1222 1233 1242 1247 1258 1371 1388 1394 1395 1401 1405 1412 1417 1593 1633 2912 2929 2935 2984 2997 2997 3007 3013 3014 3015 3024 3077 3087", "to_the_nearest_spectators_Å": ["H3–H(l) 2.34", "F27–H(l) 2.39", "F33–H(l) 2.55"], "structure_Å": "Cu1 0.00 0.00 0.35; C2 -2.40 1.33 3.29; H3 -2.25 2.41 3.30; H4 -3.11 0.96 2.55; C5 -1.76 0.50 4.13; H6 -1.06 0.96 4.85; Si7 -1.96 -1.36 4.13; C8 -3.40 -1.79 3.00; H9 -4.36 -1.41 3.39; H10 -3.48 -2.89 2.89; H11 -3.26 -1.37 1.99; C12 -2.31 -1.96 5.87; H13 -1.49 -1.69 6.56; H14 -2.41 -3.06 5.90; H15 -3.24 -1.52 6.27; C16 -0.40 -2.18 3.48; H17 0.48 -1.95 4.11; H18 -0.16 -1.85 2.46; H19 -0.52 -3.27 3.47; O20 1.83 -0.61 1.15; C21 2.72 0.47 1.60; C22 1.95 1.32 2.57; H23 1.63 0.81 3.48; C24 1.66 2.64 2.50; O25 1.89 3.49 1.52; C26 1.01 3.31 3.71; F27 -0.21 3.83 3.41; F28 1.79 4.35 4.13; F29 0.85 2.49 4.77; C30 3.78 -0.20 2.45; F31 3.35 -0.82 3.56; F32 4.77 0.64 2.81; F33 4.46 -1.28 1.75; Cu(s) 1.26 1.55 -1.44; Al(s) -1.96 -0.95 -0.52; Al(s) 1.95 -1.15 -0.60; Al(s) -1.09 1.90 -0.42; Al(s) 3.48 1.44 -0.13; Al(s) 1.31 3.72 -0.17; Al(s) 4.54 -1.78 -0.31; H(l) -4.20 3.14 2.22; H(l) 0.71 5.73 2.27; H(l) 5.18 -3.66 2.30"}}, "notes": ["The clean face's top is no saddle."], "doubts": ["Some of these results are doubtful; see the notes after them."], "notes_on_the_results": {"doubts": ["On a rigid slab the saddle has no imaginary mode, so its lowest one is left out of the rates."]}, "run_times": ["a search for a fragment's layers with the learned potential PET-MAD (266 atoms): 10,090 s on 16 vCPUs (AMD EPYC).", "anneals by molecular dynamics, and relaxations with a learned potential, and not DFT (149 atoms): 92 s on one shared H100.", "relaxations with a learned potential, and not DFT (149 atoms): 2 s on one shared H100.", "rev-vdW-DF2 relaxation of a slab in our DFT code, 5 runs (149 atoms): 176 to 1,263 s each on 16 vCPUs (AMD EPYC, Intel Xeon).", "rev-vdW-DF2 single point on a slab in our DFT code, with a search for lower electronic states, 5 runs (149 to 182 atoms): 68 to 300 s each on 16 vCPUs (AMD EPYC, Intel Xeon).", "a search for a fragment's poses with the learned potential PET-MAD (143 atoms): 3,573 s on 16 vCPUs (AMD EPYC).", "a search for a step's saddles with the learned potential PET-MAD, 2 runs (143 to 182 atoms): 4,253 to 5,284 s each on 16 vCPUs (AMD EPYC).", "a search for a fragment's poses among spectators with the learned potential PET-MAD (182 atoms): 3,762 s on 16 vCPUs (AMD EPYC).", "rev-vdW-DF2 search for a saddle and its ends in our DFT code, with the learned potential PET-MAD choosing the steps (182 atoms): 1,509 s on 16 vCPUs (AMD EPYC).", "r²SCAN+rVV10 single point on a slab in our DFT code, with a search for lower electronic states, 3 runs (149 to 182 atoms): 210 to 535 s each on 16 vCPUs (AMD EPYC).", "optB88-vdW single point on a slab in our DFT code, with a search for lower electronic states, 3 runs (149 to 182 atoms): 80 to 166 s each on 16 vCPUs (AMD EPYC, Intel Xeon).", "RPBE single point on a slab in our DFT code, with a search for lower electronic states, 3 runs (149 to 182 atoms): 84 to 345 s each on 16 vCPUs (AMD EPYC, Intel Xeon).", "rev-vdW-DF2 force constants of an adsorbate by finite differences in our DFT code, 6 runs (182 atoms): 874 to 1,691 s each on 16 vCPUs (AMD EPYC, Intel Xeon)."]}